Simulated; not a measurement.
{"formula": "MgTi4O8", "space_group": "F-43m", "property": "magnetic ordering temperature, exchange couplings and magnons", "method": {"name": "r²SCAN linear response, with a classical Monte Carlo", "program": "The DFT code and UppASD 6.0.2", "known_error": "On insulators it came within a fifth of the measured ordering temperature for 10 of 16 in our first test, but within a quarter for only 3 of 11 in a second, where it gave 0.5 to 5 times the measured one."}, "notes": ["The spins are turned slightly, with all the electrons free to relax, and the energy is mapped on E = −Σ J e·e over pairs of unit vectors, so a positive J favours parallel spins.", "The response is on a k-mesh of 360 points, with 272 empty bands and a smearing of 0.1 eV.", "The response leaves out the U with which the crystal was relaxed.", "The Curie–Weiss temperature is much rougher than an ordering temperature, and can have the wrong sign where couplings compete.", "The remaining notes are on the crystal's structure and ground state.", "r²SCAN+U can choose the wrong magnetic order, or give one to a crystal that really has none.", "A U can give moments to a compound with one d electron that really has none, as it does the metal SrVO₃, and VO₂, whose ions really pair."], "caution": "Some of these results are doubtful; see the notes after them.", "values": {"neel_temperature_K": null}, "structure": {"cell": {"a": 8.482}, "sites": [["Mg", "4a", 0, 0, 0], ["Ti", "16e", 0.3782, 0.3782, 0.3782], ["O", "16e", 0.1364, 0.1364, 0.1364], ["O", "16e", 0.6094, 0.6094, 0.6094]], "relaxed_in": "r²SCAN+U (U = 1.4 eV on Ti)", "starting_structure": "a calculated one from the Materials Project"}, "ground_state": {"method": "r²SCAN+U", "program": "dft", "energy_above_hull_meV_per_atom": 80, "magnetic_order": "antiferromagnetic"}, "notes_on_the_results": {"notes": ["Since this calculation closes the gap, none of the figures below is given as a value.", "In this calculation it is a metal, although the ground state has a gap, so what follows are a metal's couplings and may be far from the insulator's. Its spins are Ti 0.85 μB, with what they induce around them. The moment on Ti (0.17 μB) counts as induced, and not as a spin.", "The chief couplings in meV, each with the first atom's number of such neighbours and how their spins lie: Ti–Ti +21.5 (1 at 2.92 Å, parallel), +5.2 (1 at 3.08 Å, parallel), −4.2 (2 at 5.19 Å, opposed), −2.6 (2 at 5.19 Å, opposed), −4.2 to +1.1 (12 at 6.00 Å, 67% opposed), −0.49 (2 at 7.88 Å, opposed), +0.09 (2 at 7.88 Å, opposed), +1.0 (2 at 8.48 Å, parallel), +0.3 (4 at 8.48 Å, parallel).", "All of one atom's couplings add up to: Ti +28.8 meV. In such a sum each counts as positive where it favours this order. The model fades them out between 7 and 14 Å, and each sum is of the faded ones, though the chief couplings are given whole. Pairs that the crystal's symmetry relates have different couplings in this order, which no Heisenberg model on a rigid lattice would give. One cause may be that the order strains the cell, so that the pairs' lengths differ from those listed by up to 0.05 Å. The couplings are therefore averaged, and then add up to: Ti +46.7 meV. In the model, parallel spins lie 20 meV per spin above this order, with the structure held.", "In the model this order is stable against every small turn, so no spiral, canting or other order lies lower. That is for the averaged couplings. With those that were calculated, a small turn lowers this order's energy.", "In a classical Monte Carlo (UppASD) it orders at 119 K, against 181 K in mean field. Moments this small change their size as they turn, which the model leaves out, so the temperatures may be wrong by a factor of two or more. The Curie–Weiss temperature is +29 K.", "Magnons, by UppASD's linear spin-wave theory without anisotropy: their band is 180 meV wide, and long waves travel at 32 km/s in the fastest direction and 25 in the slowest. The higher magnons would be broadened by the electrons' spin flips.", "The remaining notes are on the crystal's structure and ground state.", "In its magnetic order, a distortion strains the crystal by up to 0.8% and shifts atoms by up to 0.09 Å, which is averaged out in the structure that is given."]}, "run_times": {"this_property": ["r²SCAN single point (26 atoms, 60 k-points, spin-polarised, light settings): 19 s on 16 vCPUs (AMD EPYC).", "r²SCAN single point with exchange couplings (26 atoms, 360 k-points, spin-polarised): 2.3 h on 32 vCPUs (AMD EPYC).", "UppASD, classical Heisenberg Monte Carlo temperature scan with the model's ground state and spin waves (4 spins and 308 couplings per cell, supercells of some thousands of spins): 20 s on 16 vCPUs (AMD EPYC).", "Together these used 73 vCPU-hours."]}}